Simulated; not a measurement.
{"formula": "SrCoRhAs2", "space_group": "I-4m2", "property": "plasma frequency and Fermi velocity", "method": {"name": "r²SCAN", "program": "The DFT code and BoltzTraP2 26.3.1", "known_error": "In our tests on 28 metals, its plasma frequencies missed the measured ones by 13% in the median and were mostly too high, most of all in the magnets Fe and FeSn, at 1.7 and 2.6 times the measured."}, "notes": ["BoltzTraP2 interpolated the bands from 453 irreducible k-points. The sums over the Fermi surface are at 300 K, without spin–orbit coupling. The plasma frequency is Drude's, unscreened. All electrons are taken to have one mean free path λ, which isn't calculated. Correlations that make electrons heavier are left out.", "These are the figures of the magnetic order that is given, and can change much with that order.", "The remaining notes are on the crystal's structure and ground state.", "r²SCAN puts the magnetic metals Cr, Fe and Co too low in energy beside many of their compounds, so one that has been made can seem unstable, most of all where that element is among its competing phases.", "r²SCAN can give a metal moments that are too large, or that the real one lacks, and can choose the wrong order."], "structure": {"cell": {"a": 4.082, "c": 11.632}, "sites": [["Sr", "2a", 0, 0, 0], ["Co", "2c", 0, 0.5, 0.25], ["Rh", "2d", 0, 0.5, 0.75], ["As", "4e", 0, 0, 0.358]], "relaxed_in": "r²SCAN", "starting_structure": "a calculated one from the Alexandria database"}, "values": {"plasma_frequency_eV": 3.32, "rms_fermi_velocity_1e5_m_per_s": 4.29, "resistivity_times_mean_free_path_1e-16_ohm_m2": 21.1, "lowest_plasma_frequency_eV": 2.54, "highest_plasma_frequency_eV": 3.65, "resistivity_times_mean_free_path_along_best_axis_1e-16_ohm_m2": 17.9, "resistivity_times_mean_free_path_along_worst_axis_1e-16_ohm_m2": 32.8}, "ground_state": {"method": "r²SCAN", "program": "dft", "energy_above_hull_meV_per_atom": 7, "magnetic_order": "antiferromagnetic"}, "notes_on_the_results": {"notes": ["The plasma frequency is 3.65 eV in the ab plane and 2.54 along c, with a root mean square of 3.32. On their own k-mesh, these sums have 0.44 states per eV and atom at the Fermi level.", "The resistivity times λ is 17.9 × 10⁻¹⁶ Ω m² in the ab plane and 32.8 along c, with a harmonic mean of 21.1."]}, "run_times": {"this_property": ["r²SCAN single point with band energies, 5 runs (10 atoms, 432 k-points, spin-polarised): from 28 s (bands at 69 k-points) to 69 s (bands at 320 k-points) on 16 vCPUs, summing to 4.9 min.", "BoltzTraP2, band interpolation and Boltzmann transport, 3 runs (10 atoms): from 4 s (8 bands, 69 irreducible k-points) to 8 s (10 bands, 453 irreducible k-points) on 4 vCPUs (AMD EPYC), summing to 18 s.", "Together these used 79 vCPU-minutes."]}}